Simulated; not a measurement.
{"formula": "La2Pd3Ga4Sn", "space_group": "P-4m2", "property": "Mössbauer parameters", "of": {"nucleus": "119Sn"}, "method": {"name": "r²SCAN", "program": "dft", "known_error": "In our tests its isomer shifts missed 27 measured ones by 0.12 mm/s on average, and its splittings were typically a quarter off, and too large for tin(II)."}, "notes": ["The parameters are for atoms at rest. Velocities are for the γ ray of 23.87 keV. The splitting has the sign of eQVzz, for the excited level's tabulated quadrupole moment Q of −132 mb (Stone, IAEA, INDC(NDS)-0833, 2021).", "The isomer shift is against CaSnO₃ or SnO₂, from the density at the nucleus by a straight line that is fitted to the measured shifts of 27 sites. How well it ranks similar crystals hasn't been tested.", "Spin–orbit coupling is left out, which can move the gradients at and beside Sn. In our tests it moved some heavy elements' by next to nothing, and Bi's in Bi₂Se₃ by over half."], "values": {"sites": {"Sn": {"isomer_shift_mm_per_s": 1.77, "quadrupole_splitting_mm_per_s": 0.84, "Vzz_1e21_V_per_m2": -10.2, "asymmetry": 0, "Vzz_axis": "along c"}}}, "structure": {"cell": {"a": 4.354, "c": 10.78}, "sites": [["La", "2g", 0, 0.5, 0.2634], ["Pd", "1a", 0, 0, 0], ["Pd", "2g", 0, 0.5, 0.6218], ["Ga", "1c", 0.5, 0.5, 0.5], ["Ga", "1d", 0, 0, 0.5], ["Ga", "2g", 0, 0.5, 0.8504], ["Sn", "1b", 0.5, 0.5, 0]], "relaxed_in": "r²SCAN", "starting_structure": "a calculated one from the Alexandria database"}, "ground_state": {"method": "r²SCAN", "program": "dft", "energy_above_hull_meV_per_atom": 37, "magnetic_order": "none"}, "notes_on_the_results": {"notes": ["By Löwdin's projections, Sn's valence shell holds 1.18 s and 2.67 p electrons, of which the p orbital along the axis of Vzz holds 0.94 electrons, and the two across it 0.87 each on average. These counts move charge from anions to cations, so they compare only between sites with like neighbours, and to about 0.03 electron. In our tests an imbalance of under 0.2 electron followed the gradient poorly. In a few test crystals an s electron was worth about +3.6 mm/s of shift, and a p electron −0.4."]}, "run_times": {"this_property": ["r²SCAN single point with electric field gradients, 2 runs (10 atoms): 17 s (968 k-points) and 32 s (1,960 k-points) on 16 vCPUs (AMD EPYC).", "r²SCAN single point (10 atoms, 432 k-points): 40 s on 4 vCPUs (AMD EPYC).", "Together these used 16 vCPU-minutes."]}}